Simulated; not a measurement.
{"formula": "Sr2In2Al", "space_group": "C2/m", "property": "orbital make-up of the electronic states", "method": {"name": "r²SCAN, with Löwdin's projections of the states", "program": "our DFT code", "known_error": "In our tests on 61 crystals, our DFT code and VASP agreed within 0.05 eV on a centre and 1 point on a share nine times in ten, but another choice of orbitals often changes a share by 10 to 60% of itself, and typically moves a centre by 0.1 eV, or by 0.3 for an early metal's d and 0.7 for a metal's p."}, "notes": ["Our DFT code projects the states on free atoms' orbitals, made orthogonal by Löwdin's method, and our own script averages over energy, so counts and shares are approximate.", "A shell's centre is the mean energy of the middle 80% of its filled states, over all its element's atoms, and its marks are the means around their 10% and 90% points. Its count includes its share of the bonds, so a formally empty shell has one too.", "Energies are from the Fermi level, and states are counted down to −17 eV. A shell may have gaps between its marks, so its centre is a mean and needn't be a level. Weight in a distant band can pull a mark far out, and the centre too.", "Densities of states are of both spins, and are converged to about 5%, except beside narrow peaks and in dips. Those at the Fermi level are averaged over about 0.1 eV, so beside a steep edge they take in its tail.", "The rest of the states lies in shells that aren't named, such as most elements' outer s, or in no orbital, as between the atoms. Most metals' empty p shells aren't projected on, so their neighbours' counts and shares take in part of that weight.", "The empty d shell of Sr is projected on for the shares, and not for the counts.", "The d shell of Sr is wide enough to take in part of the neighbours' states, so its weight at the Fermi level can be too high.", "These states are calculated without spin–orbit coupling, which would split In 5p."], "values": {"filled_shells": {"In 5s": {"electrons_per_atom": 1.3, "centre_eV": -5.38, "lower_mark_eV": -7.3, "upper_mark_eV": -2.2}, "In 5p": {"electrons_per_atom": 2.7, "centre_eV": -1.69, "lower_mark_eV": -5.0, "upper_mark_eV": -0.3}, "Al 3p": {"electrons_per_atom": 2.5, "centre_eV": -2.33, "lower_mark_eV": -6.1, "upper_mark_eV": -0.5}}, "states_at_the_fermi_level_per_eV_per_atom": 0.42, "mean_states_per_eV_per_atom_in_ranges_from_the_fermi_level": {"−1.5 to 0 eV": 0.63, "−0.3 to 0 eV": 0.53, "0 to 0.3 eV": 0.35, "0 to 1.5 eV": 0.51}, "shares_at_the_fermi_level_percent": {"In 5p": 47, "Sr 4d": 35, "Al 3p": 10, "In 5s": 3, "the rest": 5}, "states_at_the_fermi_level_per_eV_per_atom_of_its_element": {"Sr 4d": 0.36, "In 5s": 0.029, "In 5p": 0.49, "Al 3p": 0.22}}, "structure": {"cell": {"a": 11.994, "b": 4.831, "c": 12.054, "beta": 117.94}, "sites": [["Sr", "4i", 0.0074, 0, 0.334], ["Sr", "4i", 0.1893, 0, 0.11], ["In", "4i", 0.3505, 0, 0.4453], ["In", "4i", 0.4833, 0, 0.1176], ["Al", "4i", 0.2846, 0, 0.6546]], "relaxed_in": "r²SCAN", "starting_structure": "a calculated one from the Alexandria database"}, "ground_state": {"method": "r²SCAN", "program": "our DFT code", "energy_above_hull_meV_per_atom": 9, "magnetic_order": "none"}, "notes_on_the_results": {"notes": ["Within 1.5 eV of the Fermi level the density of states, per eV and atom and averaged over about 0.1 eV, is highest (0.74) at +1.00 eV. Within 1.5 eV of the Fermi level it is lowest (0.23) at +0.40 eV."]}, "run_times": {"this_property": ["Our DFT code, r²SCAN single point with density of states, 2 runs (10 atoms, 8×8×8 k-mesh, 15×15×15 k-mesh for the density of states): 1.7 to 2.1 min each on 16 vCPUs (AMD EPYC).", "Of these, the runs added for the analysis of the shells (methods run: r²SCAN) used 27 vCPU-minutes.", "Of these, the runs added for the analysis of the Fermi level (methods run: r²SCAN) used 33 vCPU-minutes.", "A calculation may also rest on runs that weren't added for it."]}}